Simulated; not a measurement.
{"formula": "Zr2AgZn", "space_group": "P4mm", "property": "plasma frequency and Fermi velocity", "method": {"name": "r²SCAN", "program": "The DFT code and BoltzTraP2 26.3.1", "known_error": "In our tests on 28 metals, its plasma frequencies missed the measured ones by 13% in the median and were mostly too high, most of all in the magnets Fe and FeSn, at 1.7 and 2.6 times the measured."}, "notes": ["BoltzTraP2 interpolated the bands from 594 irreducible k-points. The sums over the Fermi surface are at 300 K, without spin–orbit coupling. The plasma frequency is Drude's, unscreened. All electrons are taken to have one mean free path λ, which isn't calculated. Correlations that make electrons heavier are left out."], "values": {"plasma_frequency_eV": 3.81, "rms_fermi_velocity_1e5_m_per_s": 4.81, "resistivity_times_mean_free_path_1e-16_ohm_m2": 18.5, "lowest_plasma_frequency_eV": 3.76, "highest_plasma_frequency_eV": 3.9, "resistivity_times_mean_free_path_along_best_axis_1e-16_ohm_m2": 17.9, "resistivity_times_mean_free_path_along_worst_axis_1e-16_ohm_m2": 20.1}, "structure": {"cell": {"a": 3.165, "c": 7.768}, "sites": [["Zr", "1a", 0, 0, 0], ["Zr", "1b", 0.5, 0.5, 0.2842], ["Ag", "1a", 0, 0, 0.555], ["Zn", "1b", 0.5, 0.5, 0.7472]], "relaxed_in": "r²SCAN", "starting_structure": "a calculated one from the Open Quantum Materials Database"}, "ground_state": {"method": "r²SCAN", "program": "dft", "energy_above_hull_meV_per_atom": 90, "magnetic_order": "none"}, "notes_on_the_results": {"notes": ["The plasma frequency is 3.76 eV in the ab plane and 3.90 along c, with a root mean square of 3.81. On their own k-mesh, these sums have 0.47 states per eV and atom at the Fermi level.", "The resistivity times λ is 17.9 × 10⁻¹⁶ Ω m² in the ab plane and 20.1 along c, with a harmonic mean of 18.5."]}, "run_times": {"this_property": ["r²SCAN single point with band energies, 5 runs (4 atoms, 588 k-points): from 18 s (bands at 105 k-points) to 33 s (bands at 320 k-points) on 4 vCPUs (Intel Xeon), summing to 2.2 min.", "BoltzTraP2, band interpolation and Boltzmann transport, 3 runs (4 atoms, 4 bands): from 6 s (252 irreducible k-points) to 10 s (594 irreducible k-points) on 4 vCPUs (AMD EPYC), summing to 23 s.", "Together these used 10 vCPU-minutes."]}}